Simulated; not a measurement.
{"formula": "W3MnB3", "space_group": "Cmcm", "property": "Bader charges", "method": {"name": "r²SCAN, with Bader's analysis of the density", "program": "our DFT code", "known_error": "In our tests on over 100 crystals, our DFT code's and VASP's mean charges of an element differed by 0.01 e in the median, and by about 0.3 e at most, in perchlorates, where our DFT code's match a calculation with all the electrons."}, "notes": ["A Bader charge is not an oxidation state: in a salt it's usually smaller, and in an alloy it also counts how the atoms share the space.", "Our own script averages the atoms' charges, and gives any maximum of the density on a bond between two like atoms of a non-metal or metalloid to those atoms.", "Electrons between the atoms, as in an electride, count as an atom's unless the density has a maximum there.", "The values leave out spin–orbit coupling.", "The remaining notes are on the crystal's structure and ground state.", "A non-collinear magnetic order, of which none was calculated, may be lower.", "r²SCAN can give a metal moments that are too large, or that the real one lacks, and can choose the wrong order."], "caution": "The crystal's structure or ground state is in some doubt; see the notes after the results.", "structure": {"cell": {"a": 3.154, "b": 8.494, "c": 10.918}, "sites": [["W", "4c", 0, 0.0057, 0.25], ["W", "8f", 0, 0.294, 0.1077], ["Mn", "4a", 0, 0, 0], ["B", "4c", 0, 0.7138, 0.25], ["B", "8f", 0, 0.4073, 0.607]], "relaxed_in": "r²SCAN", "starting_structure": "a calculated one, made by putting other elements into a structure from the Materials Project or the Crystallography Open Database and relaxing it with the learned potential PET-OMat"}, "values": {"mean_charges_e": {"W": 0.8, "Mn": 0.3, "B": -0.9}, "mean_basin_volumes_Å3": {"W": 13.0, "Mn": 9.3, "B": 8.3}}, "ground_state": {"method": "r²SCAN", "program": "our DFT code", "energy_above_hull_meV_per_atom": 34, "magnetic_order": "ferromagnetic", "kind_of_order_is_decided_in_this_method": false}, "notes_on_the_results": {"notes": ["The remaining notes are on the crystal's structure and ground state.", "The magnetic order is undecided, since the lowest states are too close to rank with confidence."]}, "run_times": {"this_property": ["Our DFT code, r²SCAN single point with Bader charges (14 atoms, 648 k-points, spin-polarised): 62 s on 16 vCPUs (AMD EPYC)."]}}